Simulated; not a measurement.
{"formula": "Y2Au4Al3", "space_group": "Cmce", "property": "Mössbauer parameters", "of": {"nucleus": "197Au"}, "method": {"name": "r²SCAN", "program": "dft", "known_error": "Those of linear gold(I) were 11 to 38% too small, and those of square-planar gold(III) up to 1.9 mm/s off, most of all where the measured one is near zero."}, "notes": ["Spin–orbit coupling is left out, which can move the gradients at and beside Au. In our tests it moved some heavy elements' by next to nothing, and Bi's in Bi₂Se₃ by over half.", "The line was fitted to shifts from −1.47 to +2.45 mm/s, so one outside that range may be further off."], "caution": "Some of these results are doubtful; see the notes after them.", "values": {"sites": {"Au1": {"isomer_shift_mm_per_s": null, "quadrupole_splitting_mm_per_s": 0.61, "Vzz_1e21_V_per_m2": 5.39, "asymmetry": 0.68, "Vzz_axis": "at 32° to its shortest bond (to Al)"}, "Au2": {"isomer_shift_mm_per_s": null, "quadrupole_splitting_mm_per_s": -1.52, "Vzz_1e21_V_per_m2": -14.3, "asymmetry": 0.1, "Vzz_axis": "at 73° to its shortest bond (to Al)"}}}, "structure": {"cell": {"a": 5.779, "b": 15.632, "c": 7.637}, "sites": [["Y", "8f", 0, 0.1053, 0.4038], ["Au", "8e", 0.25, 0.4398, 0.25], ["Au", "8f", 0, 0.1789, 0.0266], ["Al", "4a", 0, 0, 0], ["Al", "8e", 0.25, 0.2695, 0.25]], "relaxed_in": "r²SCAN", "starting_structure": "a calculated one from the Alexandria database"}, "ground_state": {"method": "r²SCAN", "program": "dft", "energy_above_hull_meV_per_atom": 45, "magnetic_order": "none"}, "notes_on_the_results": {"notes": ["The parameters are for atoms at rest. Velocities are for the γ ray of 77.3 keV. The splitting has the sign of eQVzz, for the ground level's tabulated quadrupole moment Q of +547 mb (Stone, IAEA, INDC(NDS)-0833, 2021). A site's number counts its element's sites in the structure's order.", "At Au1 the isomer shift comes out as +4.63 mm/s.", "At Au1, a coarser mesh of k-points changes the quadrupole splitting by 0.07 mm/s.", "At Au2 the isomer shift comes out as +4.47 mm/s.", "By Löwdin's projections in the DFT code, Au1's d orbitals hold 9.59 electrons, and dxy + dx²−y² − (dxz + dyz)/2 − dz² is 0.00, with z along the axis of Vzz; Au2's d orbitals hold 9.55 electrons, and dxy + dx²−y² − (dxz + dyz)/2 − dz² is +0.02, with z along the axis of Vzz. These counts move charge from anions to cations, so they compare only between sites with like neighbours, and to about 0.03 electron. A positive imbalance makes Vzz more positive, but uneven p orbitals, which aren't counted, often outweigh it.", "The isomer shift is against a source in Pt, from the density at the nucleus by a straight line that is fitted to the measured shifts of 12 sites. It misses those by nearly a fifth of their range, so the shift isn't given as a value."]}, "run_times": {"this_property": ["r²SCAN single point with electric field gradients (18 atoms, 576 k-points): 2.2 min on 4 vCPUs (Intel Xeon).", "r²SCAN single point with electric field gradients on a coarser k-mesh as a check (18 atoms, 320 k-points): 1.9 min on 4 vCPUs (Intel Xeon).", "r²SCAN single point (18 atoms, 320 k-points): 46 s on 16 vCPUs (Intel Xeon).", "Together these used 28 vCPU-minutes."]}}